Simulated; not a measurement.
{"formula": "Co2ZrGe", "space_group": "Fm-3m", "property": "orbital make-up of the electronic states", "method": {"name": "r²SCAN, with Löwdin's projections of the states", "program": "our DFT code", "known_error": "In our tests on 61 crystals, our DFT code and VASP agreed within 0.05 eV on a centre and 1 point on a share nine times in ten, but another choice of orbitals often changes a share by 10 to 60% of itself, and typically moves a centre by 0.1 eV, or by 0.3 for an early metal's d and 0.7 for a metal's p."}, "notes": ["Our DFT code projects the states on free atoms' orbitals, made orthogonal by Löwdin's method, and our own script averages over energy, so counts and shares are approximate.", "A shell's centre is the mean energy of the middle 80% of its filled states, over all its element's atoms, and its marks are the means around their 10% and 90% points. Its count includes its share of the bonds, so a formally empty shell has one too.", "Energies are from the Fermi level, and states are counted down to −12 eV, or −17 for Zr 4d, Ge 4s and Ge 4p. A shell may have gaps between its marks, so its centre is a mean and needn't be a level. Weight in a distant band can pull a mark far out, and the centre too.", "Densities of states are of both spins, and are converged to about 5%, except beside narrow peaks and in dips. Those at the Fermi level are averaged over about 0.1 eV, so beside a steep edge they take in its tail.", "The rest of the states lies in shells that aren't named, such as most elements' outer s, or in no orbital, as between the atoms. Most metals' empty p shells aren't projected on, so their neighbours' counts and shares take in part of that weight.", "The remaining notes are on the crystal's structure and ground state.", "r²SCAN puts the magnetic metals Cr, Fe and Co too low in energy beside many of their compounds, so one that has been made can seem unstable, most of all where that element is among its competing phases.", "r²SCAN can give a metal moments that are too large, or that the real one lacks, and can choose the wrong order."], "structure": {"cell": {"a": 6.036}, "sites": [["Co", "8c", 0.25, 0.25, 0.25], ["Zr", "4a", 0, 0, 0], ["Ge", "4b", 0.5, 0.5, 0.5]], "relaxed_in": "r²SCAN", "starting_structure": "a calculated one from the Alexandria database"}, "values": {"filled_shells": {"Co 3d": {"electrons_per_atom": 7.9, "centre_eV": -2.03, "lower_mark_eV": -3.8, "upper_mark_eV": -0.8}, "Zr 4d": {"electrons_per_atom": 3.3, "centre_eV": -2.94, "lower_mark_eV": -6.4, "upper_mark_eV": -1.0}, "Ge 4s": {"electrons_per_atom": 1.3, "centre_eV": -9.83, "lower_mark_eV": -10.6, "upper_mark_eV": -6.3}, "Ge 4p": {"electrons_per_atom": 3.2, "centre_eV": -4.07, "lower_mark_eV": -5.8, "upper_mark_eV": -1.3}}, "states_at_the_fermi_level_per_eV_per_atom": 0.18, "mean_states_per_eV_per_atom_in_ranges_from_the_fermi_level": {"−1.5 to 0 eV": 1.05, "−0.3 to 0 eV": 0.25, "0 to 0.3 eV": 0.14, "0 to 1.5 eV": 0.41}, "shares_at_the_fermi_level_percent": {"Co 3d": 42, "Zr 4d": 34, "Ge 4p": 14, "Ge 4s": 1, "the rest": 9}, "states_at_the_fermi_level_per_eV_per_atom_of_its_element": {"Co 3d": 0.15, "Zr 4d": 0.25, "Ge 4s": 0.006, "Ge 4p": 0.1}}, "ground_state": {"method": "r²SCAN", "program": "our DFT code", "energy_above_hull_meV_per_atom": 87, "magnetic_order": "ferromagnetic"}, "notes_on_the_results": {"notes": ["Within 1.5 eV of the Fermi level the density of states, per eV and atom and averaged over about 0.1 eV, is highest (2.10) at −1.05 eV. It stays above half of that from −1.33 to −0.63 eV. Within 1.5 eV of the Fermi level it is lowest (0.10) at +0.50 eV."]}, "run_times": {"this_property": ["Our DFT code, r²SCAN single point with density of states (4 atoms, 10×10×10 k-mesh, 19×19×19 k-mesh for the density of states, spin-polarised): 29 s on 4 vCPUs (Intel Xeon)."]}}